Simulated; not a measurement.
{"formula": "Sc3CuO", "space_group": "P4/mbm", "property": "surface energy and work function", "of": {"face": "(1 0 0)", "termination": "Sc, with ScCuO at 1.20 Å beneath it as cut"}, "method": {"name": "r²SCAN on a slab", "program": "dft", "known_error": "In our r²SCAN tests, work functions were 0.2 eV too low on average and up to 0.7 (37 faces of 16 crystals), and five elements' mean surface energies within 21% of measurement; compounds' are untested."}, "notes": ["The surface stress is rough: in our test on one face of a metal, it went from 0.8 to 1.9 N/m with the mesh and the thickness.", "The cut breaks 30.1 Sc–Sc (3.08 to 3.10 Å), 22.6 Sc–Cu (3.02 to 3.39 Å) and 7.5 Sc–O (2.18 Å) bonds per nm², for the two new faces together.", "The slab is bare and stoichiometric. A learned potential (PET-OMat) chose its cut and starting positions, from which r²SCAN relaxed it. A reconstruction may have been missed, and no other thickness was tried.", "The remaining notes are on the crystal's structure and ground state.", "r²SCAN binds monovalent Cu in oxides too weakly against divalent Cu and the metal, by about 0.1 eV for each Cu atom in our test against measurement. So it makes Cu₂O unstable against CuO and Cu, though the real one is stable."], "caution": "The crystal's structure or ground state is in some doubt; see the notes after the results.", "values": {"surface_energy_J_per_m2": 1.3, "work_function_eV": 2.69, "tensile_surface_stress_averaged_over_directions_N_per_m": 1.2, "outer_atoms_move_out_from_slab_middle_A": {"Sc": -0.16}}, "structure": {"cell": {"a": 6.039, "c": 4.4}, "sites": [["Sc", "2a", 0, 0, 0], ["Sc", "4h", 0.1982, 0.6982, 0.5], ["Cu", "2d", 0, 0.5, 0], ["O", "2b", 0, 0, 0.5]], "relaxed_in": "r²SCAN", "starting_structure": "a calculated one from the Alexandria database", "slab": {"atoms": 30, "thickness_A": 18.1, "surface_cell": {"a": 4.4, "b": 6.04, "gamma": 90.0}}}, "ground_state": {"method": "r²SCAN", "program": "dft", "energy_above_hull_meV_per_atom": 77, "magnetic_order": "none"}, "notes_on_the_results": {"notes": ["The remaining notes are on the crystal's structure and ground state.", "The crystal lies 77 meV per atom above another structure of this formula, one from our own calculations in space group R-3c."]}, "run_times": {"this_property": ["The learned potential PET-OMat, first guess at the structure, which DFT may not use (10 atoms): 7 s on 4 vCPUs (AMD EPYC).", "The learned potential PET-OMat, screening and relaxations of candidate slabs, 3 runs (at most 112 atoms): from 71 s (1 face) to 4.2 min (12 faces) on 16 vCPUs, summing to 8.1 min.", "r²SCAN relaxation in a fixed cell, 3 runs (30 atoms, cell with vacuum): from 52 s (54 k-points, 5 steps) to 73 s (45 k-points, 5 steps) on 16 vCPUs (Intel Xeon), summing to 3.3 min.", "r²SCAN single point, 6 runs: from 13 s (10 atoms, 1,456 k-points) to 83 s (30 atoms, 72 k-points, cell with vacuum) on 16 vCPUs, summing to 4.0 min.", "Together these used 4.1 vCPU-hours.", "These runs were for 3 cuts of its faces together."]}}